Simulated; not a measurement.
{"film": "amorphous InGaZnO₄ of low density (5.24 g/cm³)", "defect": "one F in place of an O", "series": "F atoms in place of O in amorphous InGaZnO₄ of low density (5.24 g/cm³), from site to site", "method": "Plane-wave PAW DFT in our DFT code, at the one k-point (¼, ¼, ¼) and at the film's own fixed lattice. r²SCAN found the structures, with the middle of a smooth cutoff at 330 eV in the searches and then at 540 eV. HSE06, DD-PBE0 and HISS are single points at those structures, at 510 eV. DD-PBE0 has 1/ε∞ = 0.307 of exact exchange, by the film's calculated ε∞, and HISS is a double range-separated hybrid. An even number of electrons was relaxed without spin, and then tested for a lower magnetic state in r²SCAN, but not in the hybrids. \"HSE06, relaxed\" is no single point, but has each structure converged again in HSE06. At each charge DFT relaxed starting structures about the site. Where a first round of those gave a form of the wanted sort, with an even number of electrons, a learned potential proposed more. The lowest form of that sort was taken, which needn't be the lowest in the cell. Where hops were searched, it then settled, step by step, into any lower minimum that it reaches with its charge kept, either over less than 0.2 eV or, if that minimum is no hop away, by a way no higher than its lowest hop. The film wasn't annealed about it. At +1 it's the ion F⁻ at the chosen O's site, or within 2.5 Å of it. At −1, r²SCAN searched for a form that traps two further electrons on metals, of which one lies within 4.2 Å of that site or of the ion. Where there is none, or the level (+1/−1) lies over the conduction edge, it's a shallow donor as far as this search shows, and any such trap is at most metastable. Its starts had the ion at or beside its site, so that form and level are for an ion that has had no time to diffuse away. Parting into a neutral vacancy and a distant ion is often lower, and is estimated apart, where both were calculated. That adds the vacancy's formation energy to that of the added ion that is its cell's lowest in r²SCAN, with no interaction or barrier. Charge 0 wasn't searched, since all three traps of one electron that we tested gave it to the band in a larger cell. A formation energy has the Fermi level at the same method's conduction edge, counts F from ½F₂ and O from ½O₂ at rest, and has Kumagai and Oba's correction for a charge's images. A level (q/q′) is the Fermi level at which those charges' lowest forms tie. Unless they say otherwise, levels are counted from the same method's conduction edge in the perfect cell, with its atoms at rest, so a positive one is in the band. The valence edge is that cell's highest filled level, and a level under it means that the holes would rather be in the band. Two charges' forms may lie at different places, and what is calculated from both then includes the energy of that move. The edges are from a 2×2×2 mesh through Γ. Electrons that spread over more than a quarter of the atoms are the band's, and give no value. Atoms' charges and spins, lengths and harmonic wavenumbers are r²SCAN's, the last with all but the defect's own atoms held. A free energy adds the ideal gases, those atoms' modes and an O₂'s spin states, less the chosen O's three modes for each O of the film that those atoms include or replace, and no other change in the film's vibrations or edges. To see whether the glass itself had relaxed, each of r²SCAN's forms was undone and relaxed, which can miss a gain. A form one hop away wasn't, and may include one. It's the end of a hop that was recorded, and others may end lower. In, Ga and Zn count as bonded to O, F or N within 2.65, 2.35 and 2.5 Å, and to Cl within 0.35 more. Two anions are bonded within 2.1 Å, or 2.3 with Cl. A metal's count of O leaves out an added O₂. Its bond to O is broken or made if it passes that length by 0.15 Å on both sides. Coordinates are in Å from the middle of the defect's anions, or from the O that has most of a lone hole, as are a form's distances to the chosen site and to other forms. The film's change leaves out any atom that is added or taken out, with its bonds.", "film's_making": "The film is modelled by 8 cubic, periodic and stoichiometric cells of 168 atoms, with no surface and no hydrogen of their own. A learned potential cooled each from a melt, at 10 K/ps from 1,900 to 700 K, in a swollen box that it then released, which left it less dense, with wider voids. r²SCAN relaxed the cells to zero pressure, though a cube keeps a shear stress of about 1 GPa, and aged them: it put a vacancy (neutral, and +2) or a proton at each O, or a hydride beside each metal atom, relaxed, undid that and relaxed again, and kept any form that was over 0.04 eV lower with no O–O or metal–metal bond. A wider search can still find lower ones. A sputtered or ALD film isn't made so, and its structure may differ.", "known_errors": "At 30 sites of ten such defects in three compositions, r²SCAN's search was repeated with up to twice the starts and other random shakes. Of their 55 forms, 51 kept their energy within 0.05 eV. The other four differed by 0.3 to 0.5 eV (20 to 35% of r²SCAN's mean gap), two each way, so a search can miss a lower form. The two that fell were among the five traps beside F or Cl, so the level (+1/−1) may well be too high, there by 0.15 eV. In cells four times as large, relaxed again in r²SCAN at the lower cutoff and with no new search, 55 formation energies moved by 0.13 eV, and 39 levels by 0.12 (root mean squares; both about 9% of that gap). Those of charged added O, of two holes and of two trapped electrons moved by up to 0.5. At the same structures, 16 r²SCAN levels differed in VASP by 0.04 eV, and 47 formation energies by 0.08 (root mean squares; 3 and 6% of that gap). From each method's conduction edge, 27 two-electron levels of added O, and of N, F or Cl in an O's place, lay on average 0.60 eV higher in r²SCAN than in the RPA with G₀W₀'s edge, and 0.42 higher in HSE06 (20 and 14% of G₀W₀'s gap). DD-PBE0's and HISS's differed from the RPA's by 2 and 4% of it (root mean squares).", "lab_check": "No energy or level of this defect in an amorphous film was compared with a measurement, so those and their trends with composition are unchecked. In crystals, the enthalpies of making ZnF₂ and GaF₃ from their metals' oxides and F₂, with O₂ given off, were compared with measured ones, at 298 K and with r²SCAN's harmonic modes. HSE06's were 2.5% off (0.05 eV for each F; a root mean square), within our bar of 0.2 eV, r²SCAN's and DD-PBE0's 3%, and HISS's 6%. In crystalline In₂O₃ and ZnO, r²SCAN's search found no form that traps further electrons. That agrees with measured films of In₂O₃ and (Mg,Zn)O, in which F is a shallow donor, though most of their F gives no carrier. HSE06's gap of amorphous InGaZnO₄ is 21% under measured ones, and DD-PBE0's and HISS's are 8 to 9% over.", "cell": {"atoms": "In24 Ga24 Zn24 O96", "side_Å": 13.5, "film's_density_g/cm³": 5.24}, "site": "cell 4, site 124 (In2Zn2), an O that was chosen at random, apart from its cell's others", "that_O_in_the_perfect_film": {"its_metals_(and_how_many_O_each_has)": "Zn at 2.02 Å (4 O), Zn at 2.04 Å (5 O), In at 2.22 Å (6 O), In at 2.23 Å (5 O)", "Bader_charge_e": -1.29, "electron's_potential_energy_over_the_mean_at_O_eV": -0.18, "atoms_within_3.5_Å_of_it_xyz": "O 0.00 0.00 0.00; Zn 0.07 -0.85 -1.83; Zn 0.39 1.92 0.54; In -2.03 0.01 0.91; In 1.30 -0.87 1.59; O -1.30 1.99 1.61; O 1.64 1.22 2.11; O -0.51 -1.20 2.68; O -2.11 -2.16 0.64; O 0.88 -2.87 1.02; O 2.22 2.32 -0.26; O 1.26 0.14 -3.02; O 0.17 -2.80 -1.94; O -1.70 -1.09 -2.75; Ga -0.81 -2.84 1.74; O -3.36 0.46 -0.67"}, "cell's_gap_eV": {"r²SCAN": 1.56, "HSE06": 2.66, "DD-PBE0": 3.91, "HISS": 3.53, "HSE06, relaxed": 2.73}, "calculated_static_permittivity_in_the_correction": 10.0, "charges": [{"charge": "+1", "starting_structures": "26", "it_is": "a fluoride ion", "its_anions": [{"atom": "F", "its_metals_(and_how_many_O_each_has)": "Zn at 2.10 Å (4 O), Zn at 2.13 Å (3 O), In at 2.23 Å (4 O)", "Bader_charge_e": -0.8}], "from_the_chosen_site_Å": 0.52, "film's_change": {"furthest_move": "In by 1.07 Å", "move_over_0.5_Å": "1 In", "bonds_made": "1 In–O"}, "atoms_within_3.5_Å_xyz": "F 0.00 0.00 0.00; Zn 0.77 1.67 1.02; Zn 0.36 -1.08 -1.80; In -1.86 -0.14 1.22; O -0.95 1.71 1.96; O -1.77 -2.26 0.99; O 1.62 -0.02 -2.71; O -3.12 0.31 -0.36; O -1.47 -1.32 -2.47; O 1.97 0.73 2.45; O 2.52 2.09 0.16; Ga -2.58 0.08 -2.11; O 0.41 -2.97 -1.51; O -0.07 -1.44 3.12", "its_own_atoms'_wavenumbers_cm⁻¹": [329, 265, 144], "formation_energy_eV": {"r²SCAN": -1.19, "HSE06": -0.93, "DD-PBE0": -0.42, "HISS": -0.6, "HSE06, relaxed": -0.89}, "of_which_the_images'_correction_in_r²SCAN_eV": 0.12, "to_add_for_a_free_energy_eV": {"against": "1 bar of F₂ and 0.2 bar of O₂", "100 °C": -0.07, "250 °C": -0.11, "400 °C": -0.14}}, {"charge": "−1", "starting_structures": "35, of which 21 shared their charge with a band, or had no bond to hold it", "it_is": "a fluoride ion, with two electrons trapped near it", "its_anions": [{"atom": "F", "its_metals_(and_how_many_O_each_has)": "Zn at 2.07 Å (3 O), In at 2.20 Å (5 O), Zn at 2.42 Å (4 O)", "Bader_charge_e": -0.82}], "trapped_electrons": {"of_the_highest_filled_level": "In with 3 O has 28% (and gains 0.85 e), Zn with 4 O has 5% (and gains 0.05 e)", "closest_of_those_metals": "In–Zn at 3.08 Å, against 3.12 in the perfect film"}, "from_the_chosen_site_Å": 0.65, "film's_change": {"furthest_move": "O by 1.19 Å", "move_over_0.5_Å": "1 O", "bonds_broken": "1 In–O", "bonds_made": "2 In–O and 1 Zn–O"}, "atoms_within_3.5_Å_xyz": "F 0.00 0.00 0.00; Zn 0.50 -1.12 -1.68; In -1.68 -0.17 1.41; Zn 0.95 1.84 1.23; O -0.80 1.74 2.10; In 1.88 -0.99 2.01; O -2.97 0.28 -0.20; O -1.64 -2.30 1.01; O -1.34 -1.34 -2.35; Ga -2.43 0.06 -1.94; O 1.74 -0.06 -2.62; O -0.16 -1.31 3.05; O 2.59 2.12 0.15; O 0.60 -3.03 -1.52", "its_own_atoms'_wavenumbers_cm⁻¹": [334, 210, 135], "trapped_electrons'_Kohn–Sham_level_from_the_conduction_edge_eV": {"r²SCAN": -0.17, "HSE06": -0.69, "DD-PBE0": -1.7, "HISS": -1.06, "HSE06, relaxed": -0.8}, "formation_energy_eV": {"r²SCAN": 0.28, "HSE06": 0.1, "DD-PBE0": -0.35, "HISS": 0.03, "HSE06, relaxed": 0.05}, "of_which_the_images'_correction_in_r²SCAN_eV": 0.11, "to_add_for_a_free_energy_eV": {"against": "1 bar of F₂ and 0.2 bar of O₂", "100 °C": -0.08}}], "between_the_charges'_forms_in_r²SCAN_Å": {"+1 and −1": 0.2}, "levels_from_the_conduction_edge_eV": {"(+1/−1)": {"r²SCAN": 0.73, "HSE06": 0.52, "DD-PBE0": 0.03, "HISS": 0.32, "HSE06, relaxed": 0.47}}, "stablest_of_these_charges_at_the_conduction_edge,_before_any_hop": {"r²SCAN": "+1", "HSE06": "+1", "DD-PBE0": "+1", "HISS": "+1", "HSE06, relaxed": "+1"}, "those_methods_agree_on_it": true, "formation_energy_of_this_site's_bare_vacancy,_before_any_settling_elsewhere,_by_charge_eV": {"+2": {"r²SCAN": 3.72, "HSE06": 4.04, "DD-PBE0": 5.19, "HISS": 5.05, "HSE06, relaxed": 4.11}, "0": {"r²SCAN": 4.01, "HSE06": 3.85, "DD-PBE0": 3.93, "HISS": 4.23, "HSE06, relaxed": 3.84}}, "energy_of_filling_it_from_½F₂,_with_electrons_at_the_conduction_edge_eV": {"from charge 0 to +1": {"r²SCAN": -5.2, "HSE06": -4.78, "DD-PBE0": -4.35, "HISS": -4.83, "HSE06, relaxed": -4.74}, "from charge +2 to +1": {"r²SCAN": -4.91, "HSE06": -4.97, "DD-PBE0": -5.61, "HISS": -5.65, "HSE06, relaxed": -5.0}}, "if_it_parts_into_that_vacancy_and_a_distant_ion": {"added_ions_compared_in_this_cell": 2, "formation_energy_of_the_lowest_at_−1_eV": {"r²SCAN": -3.66, "HSE06": -3.69, "DD-PBE0": -4.29, "HISS": -4.34, "HSE06, relaxed": -3.7}, "its_sum_with_the_neutral_vacancy's_eV": {"r²SCAN": 0.35, "HSE06": 0.16, "DD-PBE0": -0.36, "HISS": -0.11, "HSE06, relaxed": 0.14}, "that_sum_over_the_searched_form_at_−1_eV": {"r²SCAN": 0.07, "HSE06": 0.06, "DD-PBE0": -0.01, "HISS": -0.14, "HSE06, relaxed": 0.09}, "level_(+1/−1)_with_that_sum,_from_the_conduction_edge_eV": {"r²SCAN": 0.77, "HSE06": 0.55, "DD-PBE0": 0.03, "HISS": 0.24, "HSE06, relaxed": 0.52}}, "notes": ["At charge −1, in r²SCAN, the highest filled level lies over the conduction edge or within 0.3 eV of it, so in a larger cell the band may take its electrons.", "In r²SCAN, HSE06, DD-PBE0, HISS and relaxed HSE06 it's a shallow donor here, unless the ion can leave its site behind, and this form at −1 is at most metastable."], "note_on_the_runs": "A run of rough relaxations has up to four, with the time of all and the steps of the longest.", "run_times": ["rough r²SCAN relaxations of a search, in our DFT code, 20 runs (168 atoms): 159 to 2,392 s each on 4 vCPUs (AMD EPYC, Intel Xeon).", "relaxations with a learned potential, and not DFT (168 atoms): 7 s on one shared H100.", "r²SCAN relaxation and single point, in our DFT code, 2 runs (168 atoms): 303 to 385 s each on 8 vCPUs (Intel Xeon).", "single points in HSE06, DD-PBE0, HISS, with the search for lower states, in our DFT code, 3 runs (168 atoms): 43 to 72 s each on one H100.", "HSE06 relaxation and single point, in our DFT code, 3 runs (168 atoms): 23 to 28 s each on one H100.", "r²SCAN force constants by finite differences, in our DFT code, 3 runs (168 atoms): 203 to 605 s each on 8 vCPUs (AMD EPYC, Intel Xeon).", "the molecule F₂ in each method, with its modes, in our DFT code (2 atoms): 117 s on 8 vCPUs (AMD EPYC).", "the molecule O₂ in each method, in our DFT code (2 atoms): 46 s on one H200.", "rough r²SCAN relaxations of a search, in our DFT code (168 atoms): 11 s on one H200.", "r²SCAN relaxation and single point, in our DFT code (168 atoms): 18 s on one H200.", "single points in r²SCAN, HSE06, DD-PBE0, HISS, with the search for lower states, in our DFT code (168 atoms): 125 s on one H200.", "single points in HSE06, with the search for lower states, in our DFT code (168 atoms): 43 s on one H100."]}